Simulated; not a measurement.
{"formula": "K3Bi", "space_group": "P6_3/mmc", "property": "band gap", "method": {"name": "HSE06, without phonons or spin–orbit coupling, but for the values that name the coupling", "program": "dft", "known_error": "In our tests on 56 compounds of Tl, Pb or Bi, HSE06 without spin–orbit coupling missed the measured gap by 0.5 eV on average, and was usually too wide."}, "notes": ["The change that spin–orbit coupling makes to the gap is from HSE06 made self-consistent with it.", "The gap with the coupling is the one to compare with measurement.", "In our tests on 16 gaps under 4 eV, HSE06 with the coupling was 0.2 eV narrower than measured on average, and it can be 1 eV narrower in an ionic crystal.", "The remaining notes are on the crystal's structure and ground state.", "The ground state's two gaps alone don't show whether spin–orbit coupling has inverted the bands."], "caution": "Some of these results are doubtful; see the notes after them.", "structure": {"cell": {"a": 6.127, "c": 10.858}, "sites": [["K", "2b", 0, 0, 0.25], ["K", "4f", "1/3", "2/3", 0.5827], ["Bi", "2c", "1/3", "2/3", 0.25]], "relaxed_in": "r²SCAN+rVV10", "starting_structure": "a measured one from the Crystallography Open Database"}, "values": {"band_gap_eV": 0.54, "gap_type": "direct", "valence_top_at": "Γ", "conduction_bottom_at": "Γ", "least_direct_gap_eV": 0.54, "band_gap_with_spin_orbit_eV": 0.06, "least_direct_gap_with_spin_orbit_eV": 0.06}, "ground_state": {"method": "r²SCAN+rVV10", "program": "dft", "energy_above_hull_meV_per_atom": 0, "band_gap_eV": 0.44, "band_gap_with_spin_orbit_eV": 0.06, "magnetic_order": "none"}, "notes_on_the_results": {"notes": ["In so narrow a gap the coupling may have inverted the bands, which this calculation doesn't check."]}, "run_times": {"this_property": ["HSE06 single point with band energies, 3 runs (8 atoms): from 13 s (18 k-points, bands at 3 k-points) to 28 s (75 k-points, bands at 6 k-points) on 16 vCPUs (AMD EPYC), summing to 58 s.", "HSE06+SOC single point (8 atoms, 32 k-points): 3.7 min on 16 vCPUs (AMD EPYC).", "HSE06+SOC single point with band energies, 2 runs (8 atoms, 32 k-points, bands at 3 k-points): 8.3 to 8.4 min each on 16 vCPUs (AMD EPYC).", "Together these used 5.7 vCPU-hours."]}}